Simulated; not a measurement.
{"formula": "Sc2Rh2Zn", "space_group": "Immm", "property": "electric field gradients and quadrupole couplings", "method": {"name": "r²SCAN", "program": "dft", "known_error": "In our tests on 74 crystals, 83 quadrupole couplings of various elements lay typically 10% from the measured ones, and within 25% four times in five, though small ones can be far off."}, "notes": ["The gradients are for atoms at rest. Vzz is the tensor's principal value of largest size. A coupling is the size of eQVzz/h, for the isotope's tabulated quadrupole moment Q (Stone, IAEA, INDC(NDS)-0833, 2021)."], "caution": "Some of these results are doubtful; see the notes after them.", "values": {"sites": {"Sc": {"Vzz_1e21_V_per_m2": -2.71, "asymmetry": 0.07, "Vzz_axis": "along c", "isotope": "45Sc", "quadrupole_coupling_size_MHz": 14.4, "highest_NQR_line_MHz": 3.09}, "Rh": {"Vzz_1e21_V_per_m2": -14.3, "asymmetry": 0.99}, "Zn": {"Vzz_1e21_V_per_m2": 9.86, "asymmetry": 0.49, "isotope": "67Zn", "quadrupole_coupling_size_MHz": 29.1, "highest_NQR_line_MHz": 8.37}}}, "structure": {"cell": {"a": 4.048, "b": 5.667, "c": 7.527}, "sites": [["Sc", "4i", 0, 0, 0.2965], ["Rh", "4g", 0, 0.2663, 0], ["Zn", "2b", 0, 0.5, 0.5]], "relaxed_in": "r²SCAN", "starting_structure": "a calculated one from the Alexandria database"}, "ground_state": {"method": "r²SCAN", "program": "dft", "energy_above_hull_meV_per_atom": 95, "magnetic_order": "none"}, "notes_on_the_results": {"notes": ["At Rh and Zn, a coarser mesh of k-points may change the gradient by up to a quarter, or by 0.04 × 10²¹ V/m² where it is small.", "Where the asymmetry is near 1, Vzz's sign and axis say little."]}, "run_times": {"this_property": ["r²SCAN single point with electric field gradients (5 atoms, 4,800 k-points): 23 s on 16 vCPUs (Intel Xeon).", "r²SCAN single point with electric field gradients (5 atoms, 2,304 k-points): 51 s on 4 vCPUs (Intel Xeon).", "Together these used 9.5 vCPU-minutes."]}}